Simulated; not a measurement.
{"formula": "Cr2C", "space_group": "Pnma", "property": "plasma frequency and Fermi velocity", "method": {"name": "r²SCAN", "program": "The DFT code and BoltzTraP2 26.3.1", "known_error": "In our tests on 28 metals, its plasma frequencies missed the measured ones by 13% in the median and were mostly too high, most of all in the magnets Fe and FeSn, at 1.7 and 2.6 times the measured."}, "notes": ["BoltzTraP2 interpolated the bands from 1737 irreducible k-points. The sums over the Fermi surface are at 300 K, without spin–orbit coupling, averaged over magnetic domains. The plasma frequency is Drude's, unscreened. All electrons are taken to have one mean free path λ, which isn't calculated. Correlations that make electrons heavier are left out.", "These are the figures of the magnetic order that is given, and can change much with that order.", "The remaining notes are on the crystal's structure and ground state.", "r²SCAN puts the magnetic metals Cr, Fe and Co too low in energy beside many of their compounds, so one that has been made can seem unstable, most of all where that element is among its competing phases.", "r²SCAN can give a metal moments that are too large, or that the real one lacks, and can choose the wrong order."], "caution": "The crystal's structure or ground state is in some doubt; see the notes after the results.", "values": {"plasma_frequency_eV": 2.46, "rms_fermi_velocity_1e5_m_per_s": 1.86, "resistivity_times_mean_free_path_1e-16_ohm_m2": 16.1, "lowest_plasma_frequency_eV": 2.19, "highest_plasma_frequency_eV": 2.74, "resistivity_times_mean_free_path_along_best_axis_1e-16_ohm_m2": 13.1, "resistivity_times_mean_free_path_along_worst_axis_1e-16_ohm_m2": 19.7}, "structure": {"cell": {"a": 9.694, "b": 2.847, "c": 4.354}, "sites": [["Cr", "4c", 0.0478, 0.25, 0.2493], ["Cr", "4c", 0.2001, 0.25, 0.7725], ["C", "4c", 0.372, 0.25, 0.011]], "relaxed_in": "r²SCAN", "starting_structure": "a calculated one from the Open Quantum Materials Database"}, "ground_state": {"method": "r²SCAN", "program": "dft", "energy_above_hull_meV_per_atom": 51, "magnetic_order": "antiferromagnetic"}, "notes_on_the_results": {"notes": ["The plasma frequency is 2.74 eV along b, 2.41 along a and 2.19 along c, with a root mean square of 2.46. On their own k-mesh, these sums have 0.66 states per eV and atom at the Fermi level.", "The resistivity times λ is 13.1 × 10⁻¹⁶ Ω m² along b, 16.8 along a and 19.7 along c, with a harmonic mean of 16.1.", "The remaining notes are on the crystal's structure and ground state.", "Another structure of this formula, one built by analogy with a form of V₂C, in space group Pbcn, lies 46 meV per atom below the crystal.", "In its magnetic order, a distortion strains the crystal by up to 0.8%, which is averaged out in the structure that is given."]}, "run_times": {"this_property": ["r²SCAN single point with band energies, 12 runs (24 atoms, 378 k-points, spin-polarised): from 57 s (bands at 95 k-points) to 1.9 min (bands at 320 k-points) on 16 vCPUs (AMD EPYC), summing to 16 min.", "BoltzTraP2, band interpolation and Boltzmann transport, 4 runs (24 atoms, 24 bands): from 5 s (95 irreducible k-points) to 23 s (1,737 irreducible k-points) on 4 vCPUs (AMD EPYC), summing to 42 s.", "Together these used 4.3 vCPU-hours."]}}